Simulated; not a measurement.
{"formula": "Y5RhPd2", "space_group": "Pbam", "property": "orbital make-up of the electronic states", "method": {"name": "r²SCAN, with Löwdin's projections of the states", "program": "our DFT code", "known_error": "In our tests on 61 crystals, our DFT code and VASP agreed within 0.05 eV on a centre and 1 point on a share nine times in ten, but another choice of orbitals often changes a share by 10 to 60% of itself, and typically moves a centre by 0.1 eV, or by 0.3 for an early metal's d and 0.7 for a metal's p."}, "notes": ["Our DFT code projects the states on free atoms' orbitals, made orthogonal by Löwdin's method, and our own script averages over energy, so counts and shares are approximate.", "A shell's centre is the mean energy of the middle 80% of its filled states, over all its element's atoms, and its marks are the means around their 10% and 90% points. Its count includes its share of the bonds, so a formally empty shell has one too.", "Energies are from the Fermi level, and states are counted down to −12 eV, or −17 for Y 4d. A shell may have gaps between its marks, so its centre is a mean and needn't be a level. Weight in a distant band can pull a mark far out, and the centre too.", "Densities of states are of both spins, and are converged to about 5%, except beside narrow peaks and in dips. Those at the Fermi level are averaged over about 0.1 eV, so beside a steep edge they take in its tail.", "The rest of the states lies in shells that aren't named, such as most elements' outer s, or in no orbital, as between the atoms. Most metals' empty p shells aren't projected on, so their neighbours' counts and shares take in part of that weight.", "The d shell of Y is wide enough to take in part of the neighbours' states, so its weight in the filled states and at the Fermi level can be too high."], "structure": {"cell": {"a": 7.865, "b": 11.943, "c": 4.244}, "sites": [["Y", "2a", 0, 0, 0], ["Y", "4g", 0.1611, 0.2996, 0], ["Y", "4h", 0.1776, 0.5885, 0.5], ["Rh", "2c", 0, 0.5, 0], ["Pd", "4h", 0.0466, 0.8289, 0.5]], "relaxed_in": "r²SCAN", "starting_structure": "a calculated one from the Alexandria database"}, "values": {"filled_shells": {"Y 4d": {"electrons_per_atom": 1.9, "centre_eV": -2.05, "lower_mark_eV": -3.8, "upper_mark_eV": -0.3}, "Rh 4d": {"electrons_per_atom": 8.4, "centre_eV": -3.09, "lower_mark_eV": -3.7, "upper_mark_eV": -2.6}, "Pd 4d": {"electrons_per_atom": 9.3, "centre_eV": -3.47, "lower_mark_eV": -3.9, "upper_mark_eV": -2.9}}, "states_at_the_fermi_level_per_eV_per_atom": 0.76, "mean_states_per_eV_per_atom_in_ranges_from_the_fermi_level": {"−1.5 to 0 eV": 0.52, "−0.3 to 0 eV": 0.59, "0 to 0.3 eV": 1.0, "0 to 1.5 eV": 1.1}, "shares_at_the_fermi_level_percent": {"Y 4d": 72, "Pd 4d": 4, "Rh 4d": 2, "the rest": 23}, "states_at_the_fermi_level_per_eV_per_atom_of_its_element": {"Y 4d": 0.88, "Rh 4d": 0.099, "Pd 4d": 0.11}}, "ground_state": {"method": "r²SCAN", "program": "our DFT code", "energy_above_hull_meV_per_atom": 35, "magnetic_order": "none"}, "notes_on_the_results": {"notes": ["Within 1.5 eV of the Fermi level the density of states, per eV and atom and averaged over about 0.1 eV, is highest (1.36) at +0.45 eV. Within 1.5 eV of the Fermi level it is lowest (0.22) at −0.90 eV."]}, "run_times": {"this_property": ["Our DFT code, r²SCAN single point with density of states (16 atoms, 135 k-points, 864-point k-mesh for the density of states): 46 s on 16 vCPUs (AMD EPYC)."]}}